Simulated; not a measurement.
{"series": "Monolayers with Ag on the site of an anion", "what_changes": "the host", "about": "These values are gathered from the members' own records, and the series may have further members that aren't given here. A pair of members is compared in the methods that have both. The methods disagree on it if two put it in opposite orders, each by more than any stated margin, and it's otherwise too close to tell if one is within that margin. Signs are counted likewise. A percentage is null where the mean size is within the margin. Agreement between methods doesn't show that they're right.", "quantities": [{"quantity": "the neutral defect's formation energy, with every element from its own phase, in eV", "methods_and_checks": ["Plane-wave DFT, of single defects or pairs in free-standing monolayers, in cells of 72 to 252 sites at Γ, with no spin–orbit coupling. Each charge's lowest shape and spin was searched for, and charged cells are corrected to a lone defect. HSE06, r²SCAN+rVV10 and rev-vdW-DF2 are relaxed on their own lattices. The screened hybrid, whose exact exchange follows the sheet's screening, is a single point on HSE06's structure. X_Y is X on a site of Y, v a vacancy, ad an adatom and i an interstitial. The levels missed their lab check, by about 15% of the gap against 12 that were measured on substrates, and ordered those no better than chance. HSE06's type of doping was right in 24 of 26 cases. No formation energy was checked against a measurement."], "members": [{"member": "Ag_S in MoS₂", "HSE06": 3.21, "r²SCAN+rVV10": 3.47, "rev-vdW-DF2": 3.34}, {"member": "Ag_S in WS₂", "HSE06": 3.69, "r²SCAN+rVV10": 3.91, "rev-vdW-DF2": 3.72}, {"member": "Ag_Se in WSe₂", "HSE06": 3.45, "r²SCAN+rVV10": 3.61, "rev-vdW-DF2": 3.34}, {"member": "Ag_Se in MoSe₂", "HSE06": 3.06, "r²SCAN+rVV10": 3.28, "rev-vdW-DF2": 3.07}, {"member": "Ag_Te in MoTe₂", "HSE06": 2.54, "r²SCAN+rVV10": 2.72, "rev-vdW-DF2": 2.51}, {"member": "Ag_N in h-BN", "HSE06": 8.63, "r²SCAN+rVV10": 8.95, "rev-vdW-DF2": 8.27}, {"member": "Ag_Se in InSe", "HSE06": 3.35, "r²SCAN+rVV10": 3.52, "rev-vdW-DF2": 2.96}, {"member": "Ag_S in HfS₂", "note": "A carrier spreads over the cell, so this value depends on the cell's size. In r²SCAN+rVV10 it moves by +0.16 eV from Γ to the zone's boundary.", "HSE06": 3.8, "r²SCAN+rVV10": 3.9, "rev-vdW-DF2": 3.28}, {"member": "Ag_Se in PtSe₂", "note": "The defect overlaps its images, so this value depends on the cell's size. In r²SCAN+rVV10 it moves by +0.19 eV from Γ to the zone's boundary.", "HSE06": 2.1, "r²SCAN+rVV10": 2.2, "rev-vdW-DF2": 1.97}, {"member": "Ag_S in SnS₂", "HSE06": 2.68, "r²SCAN+rVV10": 2.93, "rev-vdW-DF2": 2.33}, {"member": "Ag_Se in SnSe₂", "note": "The defect overlaps its images, so this value depends on the cell's size. In r²SCAN+rVV10 it moves by +0.23 eV from Γ to the zone's boundary. In r²SCAN+rVV10 and rev-vdW-DF2 a carrier spreads over the cell, unlike in HSE06.", "HSE06": 2.16, "r²SCAN+rVV10": 2.32, "rev-vdW-DF2": 1.66}, {"member": "Ag_Se in PdSe₂", "HSE06": 2.75, "r²SCAN+rVV10": 2.74, "rev-vdW-DF2": 2.46}, {"member": "Ag_Se in GaSe", "HSE06": 3.66, "r²SCAN+rVV10": 3.77, "rev-vdW-DF2": 3.21}], "agreement": {"margin": 0.1, "all methods": {"on_each_member's_sign": {"agree": 13, "disagree": 0}, "on_each_pair's_order": {"agree": 63, "disagree": 8, "too_close_to_tell": 7}}, "r²SCAN+rVV10 against HSE06": {"on_each_member's_sign": {"agree": 13, "disagree": 0}, "on_each_pair's_order": {"agree": 71, "disagree": 0, "too_close_to_tell": 7}, "mean_difference": 0.172, "mean_absolute_difference_as_percent_of_the_mean_size": 5.0, "mean_absolute_difference_in_changes_between_members_as_percent_of_their_mean_size": 6.8}, "rev-vdW-DF2 against HSE06": {"on_each_member's_sign": {"agree": 13, "disagree": 0}, "on_each_pair's_order": {"agree": 63, "disagree": 6, "too_close_to_tell": 9}, "mean_difference": -0.228, "mean_absolute_difference_as_percent_of_the_mean_size": 7.3, "mean_absolute_difference_in_changes_between_members_as_percent_of_their_mean_size": 18.0}}}, {"quantity": "the (+1/0) level, in eV above the middle of each method's own gap", "methods_and_checks": ["Plane-wave DFT, of single defects or pairs in free-standing monolayers, in cells of 72 to 252 sites at Γ, with no spin–orbit coupling. Each charge's lowest shape and spin was searched for, and charged cells are corrected to a lone defect. HSE06, r²SCAN+rVV10 and rev-vdW-DF2 are relaxed on their own lattices. The screened hybrid, whose exact exchange follows the sheet's screening, is a single point on HSE06's structure. X_Y is X on a site of Y, v a vacancy, ad an adatom and i an interstitial. The levels missed their lab check, by about 15% of the gap against 12 that were measured on substrates, and ordered those no better than chance. HSE06's type of doping was right in 24 of 26 cases. No formation energy was checked against a measurement."], "members": [{"member": "Ag_S in MoS₂", "note": "HSE06's gap is 2.22 eV.", "HSE06": -0.28, "screened hybrid": -0.25, "r²SCAN+rVV10": -0.26, "rev-vdW-DF2": -0.23}, {"member": "Ag_S in WS₂", "note": "HSE06's gap is 2.36 eV.", "HSE06": -0.25, "screened hybrid": -0.23, "r²SCAN+rVV10": -0.23, "rev-vdW-DF2": -0.24}, {"member": "Ag_Se in WSe₂", "note": "HSE06's gap is 2.08 eV.", "HSE06": -0.32, "screened hybrid": -0.3, "r²SCAN+rVV10": -0.3, "rev-vdW-DF2": -0.29}, {"member": "Ag_Se in MoSe₂", "note": "HSE06's gap is 1.98 eV.", "HSE06": -0.37, "screened hybrid": -0.32, "r²SCAN+rVV10": -0.31, "rev-vdW-DF2": -0.28}, {"member": "Ag_Te in MoTe₂", "note": "HSE06's gap is 1.57 eV.", "HSE06": -0.38, "screened hybrid": -0.32, "r²SCAN+rVV10": -0.32, "rev-vdW-DF2": -0.25}, {"member": "Ag_N in h-BN", "note": "HSE06's gap is 5.67 eV.", "HSE06": -1.47, "screened hybrid": -1.18, "r²SCAN+rVV10": -1.58, "rev-vdW-DF2": -1.54}, {"member": "Ag_Se in InSe", "note": "HSE06's gap is 2.27 eV.", "HSE06": 0.21, "screened hybrid": 0.16, "r²SCAN+rVV10": 0.14, "rev-vdW-DF2": 0.26}, {"member": "Ag_S in HfS₂", "note": "HSE06's gap is 2.18 eV. A carrier spreads over the cell, so this is a shallow, band-like level whose depth is mostly set by the cell's size, above all in the screened hybrid. In r²SCAN+rVV10 it moves by +0.06 eV from Γ to the zone's boundary.", "HSE06": 0.84, "screened hybrid": 0.87, "r²SCAN+rVV10": 0.6, "rev-vdW-DF2": 0.41}, {"member": "Ag_Se in PtSe₂", "note": "HSE06's gap is 1.98 eV.", "HSE06": -0.12, "screened hybrid": -0.08, "r²SCAN+rVV10": -0.08, "rev-vdW-DF2": -0.04}, {"member": "Ag_S in SnS₂", "note": "HSE06's gap is 2.52 eV. At the charge +1, r²SCAN+rVV10 has another shape or spin than HSE06, and rev-vdW-DF2 starts from that.", "HSE06": 0.52, "screened hybrid": 0.49, "r²SCAN+rVV10": 0.46, "rev-vdW-DF2": 0.33}, {"member": "Ag_Se in SnSe₂", "note": "HSE06's gap is 1.52 eV. The defect overlaps its images, so this value depends on the cell's size. In r²SCAN+rVV10 it moves by +0.13 eV from Γ to the zone's boundary. In r²SCAN+rVV10, rev-vdW-DF2 and r²SCAN+rVV10 with spin–orbit coupling a carrier spreads over the cell, unlike in HSE06. At the charge +1, r²SCAN+rVV10 has another shape or spin than HSE06, and rev-vdW-DF2 starts from that.", "HSE06": 0.38, "screened hybrid": 0.32, "r²SCAN+rVV10": 0.23, "rev-vdW-DF2": 0.06}, {"member": "Ag_Se in PdSe₂", "note": "HSE06's gap is 2.21 eV.", "HSE06": -0.52, "screened hybrid": -0.55, "r²SCAN+rVV10": -0.57, "rev-vdW-DF2": -0.57}, {"member": "Ag_Se in GaSe", "note": "HSE06's gap is 2.85 eV.", "HSE06": 0.01, "screened hybrid": -0.06, "r²SCAN+rVV10": -0.09, "rev-vdW-DF2": 0.12}], "agreement": {"margin": 0.1, "all methods": {"on_each_member's_sign": {"agree": 10, "disagree": 0, "too_close_to_tell": 3}, "on_each_pair's_order": {"agree": 62, "disagree": 1, "too_close_to_tell": 15}}, "screened hybrid against HSE06": {"on_each_member's_sign": {"agree": 11, "disagree": 0, "too_close_to_tell": 2}, "on_each_pair's_order": {"agree": 67, "disagree": 0, "too_close_to_tell": 11}, "mean_difference": 0.0231, "mean_absolute_difference_as_percent_of_the_mean_size": 13.8, "mean_absolute_difference_in_changes_between_members_as_percent_of_their_mean_size": 14.2}, "r²SCAN+rVV10 against HSE06": {"on_each_member's_sign": {"agree": 11, "disagree": 0, "too_close_to_tell": 2}, "on_each_pair's_order": {"agree": 66, "disagree": 0, "too_close_to_tell": 12}, "mean_difference": -0.0431, "mean_absolute_difference_as_percent_of_the_mean_size": 17.6, "mean_absolute_difference_in_changes_between_members_as_percent_of_their_mean_size": 16.5}, "rev-vdW-DF2 against HSE06": {"on_each_member's_sign": {"agree": 10, "disagree": 0, "too_close_to_tell": 3}, "on_each_pair's_order": {"agree": 63, "disagree": 1, "too_close_to_tell": 14}, "mean_difference": -0.0392, "mean_absolute_difference_as_percent_of_the_mean_size": 28.4, "mean_absolute_difference_in_changes_between_members_as_percent_of_their_mean_size": 29.7}}}, {"quantity": "the (0/-1) level, in eV above the middle of each method's own gap", "methods_and_checks": ["Plane-wave DFT, of single defects or pairs in free-standing monolayers, in cells of 72 to 252 sites at Γ, with no spin–orbit coupling. Each charge's lowest shape and spin was searched for, and charged cells are corrected to a lone defect. HSE06, r²SCAN+rVV10 and rev-vdW-DF2 are relaxed on their own lattices. The screened hybrid, whose exact exchange follows the sheet's screening, is a single point on HSE06's structure. X_Y is X on a site of Y, v a vacancy, ad an adatom and i an interstitial. The levels missed their lab check, by about 15% of the gap against 12 that were measured on substrates, and ordered those no better than chance. HSE06's type of doping was right in 24 of 26 cases. No formation energy was checked against a measurement."], "members": [{"member": "Ag_S in MoS₂", "note": "HSE06's gap is 2.22 eV.", "HSE06": 0.66, "screened hybrid": 0.72, "r²SCAN+rVV10": 0.7, "rev-vdW-DF2": 0.75}, {"member": "Ag_S in WS₂", "note": "HSE06's gap is 2.36 eV.", "HSE06": 0.83, "screened hybrid": 0.85, "r²SCAN+rVV10": 0.85, "rev-vdW-DF2": 0.84}, {"member": "Ag_Se in WSe₂", "note": "HSE06's gap is 2.08 eV.", "HSE06": 0.64, "screened hybrid": 0.67, "r²SCAN+rVV10": 0.67, "rev-vdW-DF2": 0.69}, {"member": "Ag_Se in MoSe₂", "note": "HSE06's gap is 1.98 eV.", "HSE06": 0.45, "screened hybrid": 0.52, "r²SCAN+rVV10": 0.53, "rev-vdW-DF2": 0.59}, {"member": "Ag_Te in MoTe₂", "note": "HSE06's gap is 1.57 eV.", "HSE06": 0.23, "screened hybrid": 0.31, "r²SCAN+rVV10": 0.31, "rev-vdW-DF2": 0.42}, {"member": "Ag_N in h-BN", "note": "HSE06's gap is 5.67 eV. In HSE06 and rev-vdW-DF2 electrons reach far into the cell's vacuum, so that state may not be bound.", "HSE06": 2.36, "screened hybrid": 2.57, "r²SCAN+rVV10": 1.96, "rev-vdW-DF2": 2.1}, {"member": "Ag_Se in InSe", "note": "HSE06's gap is 2.27 eV.", "HSE06": 0.92, "screened hybrid": 0.93, "r²SCAN+rVV10": 0.86, "rev-vdW-DF2": 0.89}, {"member": "Ag_S in HfS₂", "note": "No such level was found in or near the gap."}, {"member": "Ag_Se in PtSe₂", "note": "HSE06's gap is 1.98 eV.", "HSE06": 0.54, "screened hybrid": 0.61, "r²SCAN+rVV10": 0.64, "rev-vdW-DF2": 0.69}, {"member": "Ag_S in SnS₂", "note": "HSE06's gap is 2.52 eV.", "HSE06": 1.04, "screened hybrid": 1.09, "r²SCAN+rVV10": 1.05, "rev-vdW-DF2": 0.87}, {"member": "Ag_Se in SnSe₂", "note": "HSE06's gap is 1.52 eV.", "HSE06": 0.77, "screened hybrid": 0.82}, {"member": "Ag_Se in PdSe₂", "note": "HSE06's gap is 2.21 eV.", "HSE06": 0.48, "screened hybrid": 0.4, "r²SCAN+rVV10": 0.37, "rev-vdW-DF2": 0.35}, {"member": "Ag_Se in GaSe", "note": "HSE06's gap is 2.85 eV.", "HSE06": 0.74, "screened hybrid": 0.79, "r²SCAN+rVV10": 0.55, "rev-vdW-DF2": 0.65}], "agreement": {"margin": 0.1, "all methods": {"on_each_member's_sign": {"agree": 12, "disagree": 0}, "on_each_pair's_order": {"agree": 46, "disagree": 1, "too_close_to_tell": 19}}, "screened hybrid against HSE06": {"on_each_member's_sign": {"agree": 12, "disagree": 0}, "on_each_pair's_order": {"agree": 53, "disagree": 0, "too_close_to_tell": 13}, "mean_difference": 0.0517, "mean_absolute_difference_as_percent_of_the_mean_size": 8.1, "mean_absolute_difference_in_changes_between_members_as_percent_of_their_mean_size": 13.0}, "r²SCAN+rVV10 against HSE06": {"on_each_member's_sign": {"agree": 11, "disagree": 0}, "on_each_pair's_order": {"agree": 42, "disagree": 0, "too_close_to_tell": 13}, "mean_difference": -0.0364, "mean_absolute_difference_as_percent_of_the_mean_size": 12.6, "mean_absolute_difference_in_changes_between_members_as_percent_of_their_mean_size": 29.1}, "rev-vdW-DF2 against HSE06": {"on_each_member's_sign": {"agree": 11, "disagree": 0}, "on_each_pair's_order": {"agree": 38, "disagree": 0, "too_close_to_tell": 17}, "mean_difference": -0.00455, "mean_absolute_difference_as_percent_of_the_mean_size": 14.7, "mean_absolute_difference_in_changes_between_members_as_percent_of_their_mean_size": 31.8}}}]}